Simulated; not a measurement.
{"formula": "Sr2Zn2O2SeS", "space_group": "P3m1", "property": "Pockels effect", "method": {"name": "r²SCAN perturbation theory for χ⁽²⁾, the Raman tensors, the Born charges and the vibrations at Γ, in a clamped cell at 0 K and at low optical frequency", "program": "The DFT code, with our own scripts for combining those by Veithen, Gonze and Ghosez's formula", "known_error": "In our tests on ten bulk crystals with gaps over 1.5 eV in r²SCAN, a main entry was typically 16% from the measured one and 0.6 to 1.3 times it, but three or four times off against films of AlN and GaN, and other entries were rougher."}, "notes": ["r is in Voigt's notation, with x along a and z along c. Symmetry gives the entries that aren't listed, and all change sign in the inverted crystal.", "Each largest value is over all polarisations of the light and directions of the field. The field's sense, which isn't given, is the one that makes r positive, and its parts' signs follow that.", "A field E changes the refractive index n by −n³rE/2.", "r²SCAN can make the gap of an oxide of Zn far too narrow and the electrons' response too large, as in our tests it made ZnO's d₃₃ three times what Zu et al. (arXiv:2304.14532) measured.", "The remaining notes are on the crystal's structure and ground state.", "The gap in r²SCAN is typically 20 to 30% too narrow, by our tests."], "values": {"largest_r_pm_per_V": 2.86, "largest_n3r_pm_per_V": 23.0, "largest_n3r_over_the_permittivity_along_the_field_pm_per_V": 2.49, "of_the_largest_r": {"light_polarised": "along c", "field": "along c", "electrons_part_pm_per_V": 1.11, "ions_part_pm_per_V": 1.76, "clamped_permittivity_along_the_field": 9.25, "vibrations_that_give_most": [{"frequency_cm-1": 131, "part_pm_per_V": 0.97, "kinetic_energy": "58% on Sr and 42% on Se"}, {"frequency_cm-1": 153, "part_pm_per_V": 0.92, "kinetic_energy": "51% on Sr, 27% on S and 19% on Zn"}, {"frequency_cm-1": 543, "part_pm_per_V": -0.29, "kinetic_energy": "87% on O and 12% on Zn"}]}, "r_pm_per_V": {"r33": -2.86, "r51": -0.41, "r13": -0.37, "r22": 0.08}, "electrons_parts_pm_per_V": {"r33": -1.11, "r51": -0.13, "r13": -0.1, "r22": -0.12}, "ions_parts_pm_per_V": {"r33": -1.76, "r51": -0.28, "r13": -0.27, "r22": 0.2}, "refractive_indices_for_light_polarised": {"across c": 2.21, "along c": 2.004}}, "structure": {"cell": {"a": 3.968, "c": 11.684}, "sites": [["Sr", "1a", 0, 0, 0], ["Sr", "1b", "1/3", "2/3", 0.4887], ["Zn", "1c", "2/3", "1/3", 0.2643], ["Zn", "1c", "2/3", "1/3", 0.7754], ["O", "1c", "2/3", "1/3", 0.4257], ["O", "1c", "2/3", "1/3", 0.9369], ["Se", "1a", 0, 0, 0.6931], ["S", "1b", "1/3", "2/3", 0.1945]], "relaxed_in": "r²SCAN", "starting_structure": "a calculated one from the Open Quantum Materials Database"}, "ground_state": {"method": "r²SCAN", "program": "dft", "energy_above_hull_meV_per_atom": 3, "magnetic_order": "none"}, "notes_on_the_results": {"notes": ["The electrons' response keeps r²SCAN's own gap, which is about 2.5 eV on its k-mesh, though a mesh can miss the band edges. The cell is clamped, as above its acoustic resonances, so the part that a piezoelectric strain adds is left out.", "The product n³r is largest for about the same light and field as r.", "The ratio of n³r to the clamped permittivity along the field is largest for about the same light and field as r."]}, "run_times": {"this_property": ["r²SCAN DFPT Raman tensors and χ⁽²⁾ with their ground state (8 atoms, 72 k-points, 400-point k-mesh for the density and further k-points of its own for the field's response): 2.4 min on 16 vCPUs (AMD EPYC).", "r²SCAN DFPT Γ-point phonons, permittivity and Born charges with their ground state (8 atoms, 144 k-points, further k-points of its own for the field's response): 40 s on 16 vCPUs (AMD EPYC).", "Together these used 49 vCPU-minutes."]}}